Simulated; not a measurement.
{"material": "amorphous Ga₁O₁.₀₉N₀.₂₇ on GaN", "family": "amorphous insulators on GaN and silicon carbide", "design": {"channel": "GaN", "host": "Ga", "guest": null, "share": 0.3, "nitrogen": 0.2}, "what": "one periodic stack of amorphous Ga₁O₁.₀₉N₀.₂₇ and GaN(0001), with two interfaces", "formula": "Ga177H18N137O69", "method": "Quenched from the melt with the learned potential PET-MAD, and partly relaxed in r²SCAN with the channel's inner planes held. The barriers use this stack's line-up, HSE06 edges for the channel, and dielectric-dependent PBE0 edges for the vibrating glass. The channel is two mirrored halves, whose backs are capped with hydrogen and face each other across a gap.", "check_against_measurements": {"summary": "Barriers for holes were compared with 18 photoemission values from three groups, mostly of simple oxides on GaN. A change of insulator within one group's values was 0.63 eV off, against 1.03 eV for predicting no change, but among the metal oxides alone it was hardly better than predicting no change. Barriers for electrons failed the same check (1.6 eV off, no better than no change), and oxynitrides, the interface's own dipole and the other properties are unchecked.", "properties": {"barrier for holes": {"bar": "missed, with an error in a change of 0.63 eV, where 0.5 was allowed and predicting no change gives 1.03", "least_change_taken_as_resolved": "0.65 eV"}}, "failed": {"barrier for electrons": "an error in a change of 1.63 eV, against a bar of 0.50 and 1.60 for predicting no change"}}, "known_limit": "Against 12 measured cases on GaN and SiC, ten of this method's conduction edges were within about 0.8 eV, as often high as low. MgO's was about 3 eV too low, and that of an oxide of Al and Ti 1.5 eV too high. So a change in the barrier for electrons between insulators was no better than predicting none.", "caveats": ["By our own rule, a cell is partly crystallised if its cations' strongest Bragg peak is over half a perfect crystal's. Glassy ones have 0.15 to 0.4 of it, and some lie between.", "The hybrid's gaps of these glasses can miss those of real films by about 2 eV either way. Silica's is 9.9 eV against a measured 8.9 (Afanas'ev and Stesmans, 2000), and MgO's barriers on GaN are 2.3 eV for holes and 0.1 for electrons, against a measured 1.2 and 2.8 (Supardan and colleagues, 2019)."], "against_photoemission": "This very pair wasn't compared. In the check's Ga₂O₃ on GaN, the insulator's conduction edge over the channel's valence edge is 0.38 eV below one group's measured value, and the barrier for holes is within 0.1 eV of one group's measured value. Nitrogen moves the valence edge, and this design may miss by another amount.", "quench_ps": 14.1, "partly_crystallised": false, "strongest_bragg_peak_of_the_cations": 0.225, "barriers_ev": {"electrons": 0.348, "holes": 0.135}, "r2scan_gap_at_one_k_point_ev": 1.308, "largest_force_left_ev_angstrom": 0.056, "structure_from_learned_potential": {"lattice_angstrom": [[9.567, 5.524, 0.0], [-9.567, 5.524, 0.0], [0.0, 0.0, 48.345]], "sites_fractional": [["Ga", 0.9984, 0.4956, 0.5782], ["Ga", 0.1636, 0.8283, 0.579], ["Ga", 0.0051, 0.0048, 0.5827], ["Ga", 0.1714, 0.3306, 0.5834], ["Ga", 0.3312, 0.6639, 0.5816], ["Ga", 0.3315, 0.1547, 0.581], ["Ga", 0.4977, 0.5001, 0.5824], ["Ga", 0.6698, 0.8304, 0.5804], ["Ga", 0.4999, 0.9963, 0.5778], ["Ga", 0.6605, 0.335, 0.5786], ["Ga", 0.8355, 0.6658, 0.5822], ["Ga", 0.8333, 0.165, 0.5784], ["N", 0.1652, 0.6626, 0.5664], ["N", 0.3324, 0.9932, 0.5661], ["N", 0.1708, 0.1663, 0.5679], ["N", 0.3323, 0.4969, 0.568], ["N", 0.5017, 0.8288, 0.5672], ["N", 0.4919, 0.3299, 0.568], ["N", 0.6663, 0.6622, 0.5682], ["N", 0.8353, 0.9984, 0.5668], ["N", 0.6655, 0.1681, 0.5665], ["N", 0.8311, 0.4988, 0.5664], ["N", 0.0006, 0.8363, 0.5673], ["N", 0.0049, 0.3307, 0.5674], ["Ga", 0.1672, 0.6664, 0.5264], ["Ga", 0.3328, 0.9994, 0.5261], ["Ga", 0.1667, 0.1666, 0.5275], ["Ga", 0.3329, 0.499, 0.5275], ["Ga", 0.5002, 0.8318, 0.5268], ["Ga", 0.4981, 0.3331, 0.527], ["Ga", 0.6667, 0.6657, 0.5274], ["Ga", 0.8341, 0.9993, 0.5268], ["Ga", 0.6668, 0.1672, 0.5262], ["Ga", 0.8332, 0.5008, 0.5264], ["Ga", 0.9997, 0.8342, 0.5272], ["Ga", 0.0018, 0.3331, 0.5268], ["N", 0.0, 0.5, 0.5134], ["N", 0.1667, 0.8333, 0.5134], ["N", 0.0, 0.0, 0.5134], ["N", 0.1667, 0.3333, 0.5134], ["N", 0.3333, 0.6667, 0.5134], ["N", 0.3333, 0.1667, 0.5134], ["N", 0.5, 0.5, 0.5134], ["N", 0.6667, 0.8333, 0.5134], ["N", 0.5, 0.0, 0.5134], ["N", 0.6667, 0.3333, 0.5134], ["N", 0.8333, 0.6667, 0.5134], ["N", 0.8333, 0.1667, 0.5134], ["Ga", 0.0, 0.5, 0.4729], ["Ga", 0.1667, 0.8333, 0.4729], ["Ga", 0.0, 0.0, 0.4729], ["Ga", 0.1667, 0.3333, 0.4729], ["Ga", 0.3333, 0.6667, 0.4729], ["Ga", 0.3333, 0.1667, 0.4729], ["Ga", 0.5, 0.5, 0.4729], ["Ga", 0.6667, 0.8333, 0.4729], ["Ga", 0.5, 0.0, 0.4729], ["Ga", 0.6667, 0.3333, 0.4729], ["Ga", 0.8333, 0.6667, 0.4729], ["Ga", 0.8333, 0.1667, 0.4729], ["N", 0.1667, 0.6667, 0.4597], ["N", 0.3333, 1.0, 0.4597], ["N", 0.1667, 0.1667, 0.4597], ["N", 0.3333, 0.5, 0.4597], ["N", 0.5, 0.8333, 0.4597], ["N", 0.5, 0.3333, 0.4597], ["N", 0.6667, 0.6667, 0.4597], ["N", 0.8333, 1.0, 0.4597], ["N", 0.6667, 0.1667, 0.4597], ["N", 0.8333, 0.5, 0.4597], ["N", 0.0, 0.8333, 0.4597], ["N", 1.0, 0.3333, 0.4597], ["Ga", 0.1667, 0.6667, 0.4192], ["Ga", 0.3333, 1.0, 0.4192], ["Ga", 0.1667, 0.1667, 0.4192], ["Ga", 0.3333, 0.5, 0.4192], ["Ga", 0.5, 0.8333, 0.4192], ["Ga", 0.5, 0.3333, 0.4192], ["Ga", 0.6667, 0.6667, 0.4192], ["Ga", 0.8333, 1.0, 0.4192], ["Ga", 0.6667, 0.1667, 0.4192], ["Ga", 0.8333, 0.5, 0.4192], ["Ga", 0.0, 0.8333, 0.4192], ["Ga", 1.0, 0.3333, 0.4192], ["N", 0.0, 0.5, 0.406], ["N", 0.1667, 0.8333, 0.406], ["N", 0.0, 0.0, 0.406], ["N", 0.1667, 0.3333, 0.406], ["N", 0.3333, 0.6667, 0.406], ["N", 0.3333, 0.1667, 0.406], ["N", 0.5, 0.5, 0.406], ["N", 0.6667, 0.8333, 0.406], ["N", 0.5, 0.0, 0.406], ["N", 0.6667, 0.3333, 0.406], ["N", 0.8333, 0.6667, 0.406], ["N", 0.8333, 0.1667, 0.406], ["Ga", 0.0, 0.5, 0.3655], ["Ga", 0.1667, 0.8333, 0.3655], ["Ga", 0.0, 0.0, 0.3655], ["Ga", 0.1667, 0.3333, 0.3655], ["Ga", 0.3333, 0.6667, 0.3655], ["Ga", 0.3333, 0.1667, 0.3655], ["Ga", 0.5, 0.5, 0.3655], ["Ga", 0.6667, 0.8333, 0.3655], ["Ga", 0.5, 0.0, 0.3655], ["Ga", 0.6667, 0.3333, 0.3655], ["Ga", 0.8333, 0.6667, 0.3655], ["Ga", 0.8333, 0.1667, 0.3655], ["N", 0.1667, 0.6667, 0.3522], ["N", 0.3333, 1.0, 0.3522], ["N", 0.1667, 0.1667, 0.3522], ["N", 0.3333, 0.5, 0.3522], ["N", 0.5, 0.8333, 0.3522], ["N", 0.5, 0.3333, 0.3522], ["N", 0.6667, 0.6667, 0.3522], ["N", 0.8333, 1.0, 0.3522], ["N", 0.6667, 0.1667, 0.3522], ["N", 0.8333, 0.5, 0.3522], ["N", 0.0, 0.8333, 0.3522], ["N", 1.0, 0.3333, 0.3522], ["H", 0.3333, 1.0, 0.3311], ["H", 0.1667, 0.1667, 0.3311], ["H", 0.3333, 0.5, 0.3311], ["H", 0.5, 0.8333, 0.3311], ["H", 0.6667, 0.6667, 0.3311], ["H", 0.6667, 0.1667, 0.3311], ["H", 0.8333, 0.5, 0.3311], ["H", 0.0, 0.8333, 0.3311], ["H", 1.0, 0.3333, 0.3311], ["Ga", 0.9998, 0.4988, 0.0017], ["Ga", 0.1753, 0.8356, 0.9996], ["Ga", 0.0063, 0.0, 0.0021], ["Ga", 0.1679, 0.3329, 0.002], ["Ga", 0.3396, 0.6658, 0.998], ["Ga", 0.34, 0.1704, 0.0016], ["Ga", 0.5049, 0.5015, 0.9971], ["Ga", 0.6709, 0.8291, 0.9994], ["Ga", 0.5054, 0.9973, 0.0001], ["Ga", 0.6684, 0.3314, 0.0026], ["Ga", 0.8375, 0.6677, 0.0014], ["Ga", 0.8338, 0.162, 0.0011], ["N", 0.1709, 0.666, 0.0121], ["N", 0.3405, 0.0015, 0.0135], ["N", 0.1715, 0.1688, 0.0144], ["N", 0.3376, 0.4997, 0.0123], ["N", 0.5034, 0.8295, 0.0131], ["N", 0.5042, 0.3379, 0.0137], ["N", 0.6688, 0.6642, 0.0132], ["N", 0.8366, 0.9963, 0.0137], ["N", 0.6689, 0.1636, 0.0136], ["N", 0.8363, 0.5001, 0.0142], ["N", 0.0075, 0.8334, 0.0132], ["N", 0.9985, 0.3314, 0.0139], ["Ga", 0.1681, 0.6671, 0.0533], ["Ga", 0.3345, 0.0002, 0.0538], ["Ga", 0.1675, 0.1672, 0.0544], ["Ga", 0.335, 0.5009, 0.0531], ["Ga", 0.5004, 0.8324, 0.0534], ["Ga", 0.5003, 0.3349, 0.0539], ["Ga", 0.6661, 0.666, 0.0535], ["Ga", 0.8331, 0.9989, 0.0539], ["Ga", 0.6666, 0.1657, 0.0541], ["Ga", 0.8339, 0.5003, 0.0544], ["Ga", 0.0013, 0.8332, 0.0539], ["Ga", 0.9995, 0.3329, 0.0542], ["N", 0.0, 0.5, 0.067], ["N", 0.1667, 0.8333, 0.067], ["N", 0.0, 0.0, 0.067], ["N", 0.1667, 0.3333, 0.067], ["N", 0.3333, 0.6667, 0.067], ["N", 0.3333, 0.1667, 0.067], ["N", 0.5, 0.5, 0.067], ["N", 0.6667, 0.8333, 0.067], ["N", 0.5, 0.0, 0.067], ["N", 0.6667, 0.3333, 0.067], ["N", 0.8333, 0.6667, 0.067], ["N", 0.8333, 0.1667, 0.067], ["Ga", 0.0, 0.5, 0.1074], ["Ga", 0.1667, 0.8333, 0.1074], ["Ga", 0.0, 0.0, 0.1074], ["Ga", 0.1667, 0.3333, 0.1074], ["Ga", 0.3333, 0.6667, 0.1074], ["Ga", 0.3333, 0.1667, 0.1074], ["Ga", 0.5, 0.5, 0.1074], ["Ga", 0.6667, 0.8333, 0.1074], ["Ga", 0.5, 0.0, 0.1074], ["Ga", 0.6667, 0.3333, 0.1074], ["Ga", 0.8333, 0.6667, 0.1074], ["Ga", 0.8333, 0.1667, 0.1074], ["N", 0.1667, 0.6667, 0.1207], ["N", 0.3333, 1.0, 0.1207], ["N", 0.1667, 0.1667, 0.1207], ["N", 0.3333, 0.5, 0.1207], ["N", 0.5, 0.8333, 0.1207], ["N", 0.5, 0.3333, 0.1207], ["N", 0.6667, 0.6667, 0.1207], ["N", 0.8333, 1.0, 0.1207], ["N", 0.6667, 0.1667, 0.1207], ["N", 0.8333, 0.5, 0.1207], ["N", 0.0, 0.8333, 0.1207], ["N", 1.0, 0.3333, 0.1207], ["Ga", 0.1667, 0.6667, 0.1612], ["Ga", 0.3333, 1.0, 0.1612], ["Ga", 0.1667, 0.1667, 0.1612], ["Ga", 0.3333, 0.5, 0.1612], ["Ga", 0.5, 0.8333, 0.1612], ["Ga", 0.5, 0.3333, 0.1612], ["Ga", 0.6667, 0.6667, 0.1612], ["Ga", 0.8333, 1.0, 0.1612], ["Ga", 0.6667, 0.1667, 0.1612], ["Ga", 0.8333, 0.5, 0.1612], ["Ga", 0.0, 0.8333, 0.1612], ["Ga", 1.0, 0.3333, 0.1612], ["N", 0.0, 0.5, 0.1744], ["N", 0.1667, 0.8333, 0.1744], ["N", 0.0, 0.0, 0.1744], ["N", 0.1667, 0.3333, 0.1744], ["N", 0.3333, 0.6667, 0.1744], ["N", 0.3333, 0.1667, 0.1744], ["N", 0.5, 0.5, 0.1744], ["N", 0.6667, 0.8333, 0.1744], ["N", 0.5, 0.0, 0.1744], ["N", 0.6667, 0.3333, 0.1744], ["N", 0.8333, 0.6667, 0.1744], ["N", 0.8333, 0.1667, 0.1744], ["Ga", 0.0, 0.5, 0.2149], ["Ga", 0.1667, 0.8333, 0.2149], ["Ga", 0.0, 0.0, 0.2149], ["Ga", 0.1667, 0.3333, 0.2149], ["Ga", 0.3333, 0.6667, 0.2149], ["Ga", 0.3333, 0.1667, 0.2149], ["Ga", 0.5, 0.5, 0.2149], ["Ga", 0.6667, 0.8333, 0.2149], ["Ga", 0.5, 0.0, 0.2149], ["Ga", 0.6667, 0.3333, 0.2149], ["Ga", 0.8333, 0.6667, 0.2149], ["Ga", 0.8333, 0.1667, 0.2149], ["N", 0.1667, 0.6667, 0.2281], ["N", 0.3333, 1.0, 0.2281], ["N", 0.1667, 0.1667, 0.2281], ["N", 0.3333, 0.5, 0.2281], ["N", 0.5, 0.8333, 0.2281], ["N", 0.5, 0.3333, 0.2281], ["N", 0.6667, 0.6667, 0.2281], ["N", 0.8333, 1.0, 0.2281], ["N", 0.6667, 0.1667, 0.2281], ["N", 0.8333, 0.5, 0.2281], ["N", 0.0, 0.8333, 0.2281], ["N", 1.0, 0.3333, 0.2281], ["H", 0.3333, 1.0, 0.2492], ["H", 0.1667, 0.1667, 0.2492], ["H", 0.3333, 0.5, 0.2492], ["H", 0.5, 0.8333, 0.2492], ["H", 0.6667, 0.6667, 0.2492], ["H", 0.6667, 0.1667, 0.2492], ["H", 0.8333, 0.5, 0.2492], ["H", 0.0, 0.8333, 0.2492], ["H", 1.0, 0.3333, 0.2492], ["Ga", 0.4557, 0.1166, 0.8376], ["N", 0.717, 0.4962, 0.9188], ["O", 0.134, 0.3337, 0.9638], ["O", 0.8802, 0.848, 0.6717], ["Ga", 0.8039, 0.3254, 0.6282], ["Ga", 0.6991, 0.8815, 0.7263], ["N", 0.2135, 0.4937, 0.8473], ["O", 0.3219, 0.0801, 0.8649], ["Ga", 0.8339, 0.34, 0.7478], ["N", 0.5186, 0.5054, 0.9567], ["Ga", 0.6404, 0.6862, 0.8783], ["O", 0.4609, 0.2244, 0.9133], ["Ga", 0.4577, 0.3479, 0.8867], ["O", 0.0955, 0.864, 0.7433], ["O", 0.9334, 0.1532, 0.6735], ["O", 0.6968, 0.9888, 0.9069], ["Ga", 0.3503, 0.0338, 0.8997], ["O", 0.6487, 0.0148, 0.6667], ["O", 0.4035, 0.2925, 0.6603], ["O", 0.9924, 0.1346, 0.9129], ["Ga", 0.2259, 0.1739, 0.6401], ["Ga", 0.5336, 0.9112, 0.8835], ["Ga", 0.3351, 0.2455, 0.6978], ["Ga", 0.1623, 0.1044, 0.8682], ["Ga", 0.9526, 0.9058, 0.7553], ["O", 0.9003, 0.9748, 0.723], ["O", 0.7059, 0.5135, 0.6701], ["N", 0.4724, 0.5363, 0.8959], ["O", 0.2213, 0.4804, 0.9157], ["O", 0.4377, 0.7779, 0.7096], ["O", 0.7585, 0.7847, 0.9087], ["O", 0.5209, 0.9723, 0.9619], ["O", 0.9173, 0.4597, 0.8779], ["N", 0.3874, 0.9076, 0.7569], ["O", 0.6518, 0.3437, 0.6178], ["Ga", 0.9835, 0.1811, 0.6345], ["O", 0.3208, 0.1288, 0.7684], ["O", 0.8189, 0.0515, 0.8252], ["Ga", 0.8316, 0.191, 0.801], ["N", 0.3247, 0.6557, 0.9577], ["Ga", 0.7349, 0.567, 0.7696], ["N", 0.892, 0.5247, 0.7628], ["O", 0.3218, 0.6492, 0.6187], ["N", 0.0303, 0.0487, 0.7815], ["O", 0.1655, 0.1178, 0.6779], ["O", 0.9164, 0.2429, 0.7658], ["Ga", 0.2741, 0.4524, 0.8813], ["O", 0.034, 0.6053, 0.6671], ["N", 0.5672, 0.7889, 0.8587], ["Ga", 0.0031, 0.6572, 0.6321], ["Ga", 0.7867, 0.175, 0.6883], ["Ga", 0.0251, 0.4814, 0.8483], ["O", 0.0413, 0.0264, 0.9641], ["O", 0.6377, 0.7205, 0.7043], ["O", 0.6743, 0.3372, 0.9647], ["O", 0.3004, 0.9731, 0.814], ["O", 0.7318, 0.5623, 0.8085], ["Ga", 0.2006, 0.0624, 0.7995], ["O", 0.2646, 0.2811, 0.8838], ["O", 0.4371, 0.7929, 0.8128], ["Ga", 0.224, 0.6874, 0.6805], ["N", 0.3255, 0.881, 0.6712], ["Ga", 0.5091, 0.2523, 0.7719], ["O", 0.6625, 0.9051, 0.7613], ["N", 0.1679, 0.1639, 0.8296], ["O", 0.4863, 0.4996, 0.6218], ["Ga", 0.8667, 0.8483, 0.6327], ["O", 0.9679, 0.4839, 0.6165], ["Ga", 0.4084, 0.5557, 0.9332], ["Ga", 0.3521, 0.8343, 0.9433], ["Ga", 0.3603, 0.4131, 0.749], ["O", 0.6366, 0.0789, 0.7987], ["O", 0.5415, 0.4308, 0.7643], ["Ga", 0.33, 0.943, 0.6352], ["O", 0.6432, 0.2206, 0.7561], ["O", 0.6961, 0.8528, 0.6196], ["O", 0.1602, 0.659, 0.7193], ["Ga", 0.528, 0.3368, 0.9439], ["Ga", 0.591, 0.0225, 0.7585], ["N", 0.8547, 0.6823, 0.6209], ["Ga", 0.8837, 0.688, 0.8314], ["Ga", 0.8594, 0.4777, 0.6852], ["N", 0.1782, 0.3174, 0.6252], ["O", 0.8709, 0.6171, 0.7097], ["O", 0.4346, 0.4305, 0.7111], ["O", 0.2145, 0.8703, 0.9613], ["Ga", 0.0101, 0.545, 0.7933], ["O", 0.3151, 0.0988, 0.619], ["O", 0.9467, 0.3728, 0.8147], ["Ga", 0.3168, 0.505, 0.6369], ["Ga", 0.1447, 0.497, 0.9475], ["Ga", 0.8628, 0.9748, 0.8971], ["O", 0.4384, 0.4922, 0.8282], ["O", 0.8317, 0.1305, 0.9627], ["Ga", 0.0044, 0.162, 0.9484], ["Ga", 0.2912, 0.9974, 0.7399], ["Ga", 0.5701, 0.4174, 0.643], ["O", 0.3867, 0.1278, 0.7141], ["O", 0.4975, 0.9847, 0.6164], ["Ga", 0.9662, 0.0165, 0.8233], ["N", 0.5863, 0.3521, 0.8613], ["O", 0.1679, 0.807, 0.6175], ["Ga", 0.9823, 0.0269, 0.6884], ["Ga", 0.7572, 0.4714, 0.881], ["O", 0.8434, 0.659, 0.9634], ["O", 0.6791, 0.8212, 0.9608], ["O", 0.5067, 0.2575, 0.8105], ["Ga", 0.1942, 0.024, 0.9475], ["O", 0.3741, 0.5849, 0.7423], ["Ga", 0.4362, 0.6005, 0.7039], ["N", 0.3919, 0.8942, 0.907], ["O", 0.3094, 0.5671, 0.6739], ["Ga", 0.8295, 0.4926, 0.9468], ["O", 0.987, 0.4936, 0.9613], ["O", 0.7794, 0.3109, 0.6652], ["O", 0.1874, 0.6642, 0.7799], ["O", 0.8681, 0.3458, 0.7113], ["O", 0.7733, 0.6416, 0.863], ["N", 0.8198, 0.1689, 0.618], ["O", 0.2334, 0.3673, 0.7828], ["Ga", 0.6137, 0.9434, 0.8265], ["Ga", 0.4085, 0.6483, 0.8367], ["O", 0.7981, 0.7356, 0.7549], ["Ga", 0.6601, 0.9943, 0.63], ["O", 0.9667, 0.9896, 0.8662], ["Ga", 0.0815, 0.2183, 0.7626], ["Ga", 0.5747, 0.433, 0.8279], ["O", 0.5511, 0.0308, 0.853], ["Ga", 0.4943, 0.9399, 0.6895], ["Ga", 0.0134, 0.6714, 0.7354], ["Ga", 0.7084, 0.6568, 0.9385], ["Ga", 0.3186, 0.7178, 0.7426], ["Ga", 0.3177, 0.8408, 0.7938], ["Ga", 0.6773, 0.9764, 0.9451], ["O", 0.199, 0.2595, 0.7331], ["O", 0.0136, 0.6246, 0.8279], ["O", 0.3505, 0.1813, 0.9635], ["N", 0.0119, 0.0298, 0.6228], ["O", 0.6593, 0.0412, 0.7162], ["O", 0.9801, 0.8593, 0.8179], ["Ga", 0.766, 0.6783, 0.6898], ["O", 0.1777, 0.0047, 0.9109], ["Ga", 0.2437, 0.357, 0.8208]]}, "structure_after_r2scan": {"lattice_angstrom": [[9.567, 5.524, 0.0], [-9.567, 5.524, 0.0], [0.0, 0.0, 48.345]], "sites_fractional": [["Ga", 0.9958, 0.4964, 0.5782], ["Ga", 0.1609, 0.8288, 0.5788], ["Ga", 0.002, 0.0061, 0.5826], ["Ga", 0.1685, 0.3316, 0.5834], ["Ga", 0.3291, 0.6645, 0.5813], ["Ga", 0.3285, 0.1555, 0.581], ["Ga", 0.4948, 0.5008, 0.5824], ["Ga", 0.6668, 0.8319, 0.5804], ["Ga", 0.4969, 0.9973, 0.5777], ["Ga", 0.6578, 0.3362, 0.5786], ["Ga", 0.8327, 0.6677, 0.5818], ["Ga", 0.8301, 0.1658, 0.5785], ["N", 0.1629, 0.6631, 0.5663], ["N", 0.3296, 0.9942, 0.566], ["N", 0.1684, 0.1674, 0.5679], ["N", 0.33, 0.4975, 0.5678], ["N", 0.4993, 0.83, 0.567], ["N", 0.4893, 0.3307, 0.5679], ["N", 0.6632, 0.6636, 0.5681], ["N", 0.8326, 0.9995, 0.5668], ["N", 0.6626, 0.1692, 0.5664], ["N", 0.8285, 0.4999, 0.5663], ["N", 0.9987, 0.8378, 0.5672], ["N", 0.0021, 0.3314, 0.5674], ["Ga", 0.1669, 0.6664, 0.5264], ["Ga", 0.3325, 0.9995, 0.5261], ["Ga", 0.1665, 0.1669, 0.5275], ["Ga", 0.3326, 0.499, 0.5275], ["Ga", 0.5, 0.832, 0.5267], ["Ga", 0.4977, 0.3333, 0.5271], ["Ga", 0.6663, 0.6659, 0.5274], ["Ga", 0.8338, 0.9994, 0.5268], ["Ga", 0.6665, 0.1674, 0.5262], ["Ga", 0.8328, 0.5009, 0.5264], ["Ga", 0.9995, 0.8345, 0.5271], ["Ga", 0.0016, 0.3332, 0.5269], ["N", 0.0, 0.5, 0.5134], ["N", 0.1667, 0.8333, 0.5134], ["N", 0.0, 0.0, 0.5134], ["N", 0.1667, 0.3333, 0.5134], ["N", 0.3333, 0.6667, 0.5134], ["N", 0.3333, 0.1667, 0.5134], ["N", 0.5, 0.5, 0.5134], ["N", 0.6667, 0.8333, 0.5134], ["N", 0.5, 0.0, 0.5134], ["N", 0.6667, 0.3333, 0.5134], ["N", 0.8333, 0.6667, 0.5134], ["N", 0.8333, 0.1667, 0.5134], ["Ga", 0.0, 0.5, 0.4729], ["Ga", 0.1667, 0.8333, 0.4729], ["Ga", 0.0, 0.0, 0.4729], ["Ga", 0.1667, 0.3333, 0.4729], ["Ga", 0.3333, 0.6667, 0.4729], ["Ga", 0.3333, 0.1667, 0.4729], ["Ga", 0.5, 0.5, 0.4729], ["Ga", 0.6667, 0.8333, 0.4729], ["Ga", 0.5, 0.0, 0.4729], ["Ga", 0.6667, 0.3333, 0.4729], ["Ga", 0.8333, 0.6667, 0.4729], ["Ga", 0.8333, 0.1667, 0.4729], ["N", 0.1667, 0.6667, 0.4597], ["N", 0.3333, 1.0, 0.4597], ["N", 0.1667, 0.1667, 0.4597], ["N", 0.3333, 0.5, 0.4597], ["N", 0.5, 0.8333, 0.4597], ["N", 0.5, 0.3333, 0.4597], ["N", 0.6667, 0.6667, 0.4597], ["N", 0.8333, 1.0, 0.4597], ["N", 0.6667, 0.1667, 0.4597], ["N", 0.8333, 0.5, 0.4597], ["N", 0.0, 0.8333, 0.4597], ["N", 1.0, 0.3333, 0.4597], ["Ga", 0.1667, 0.6667, 0.4192], ["Ga", 0.3333, 1.0, 0.4192], ["Ga", 0.1667, 0.1667, 0.4192], ["Ga", 0.3333, 0.5, 0.4192], ["Ga", 0.5, 0.8333, 0.4192], ["Ga", 0.5, 0.3333, 0.4192], ["Ga", 0.6667, 0.6667, 0.4192], ["Ga", 0.8333, 1.0, 0.4192], ["Ga", 0.6667, 0.1667, 0.4192], ["Ga", 0.8333, 0.5, 0.4192], ["Ga", 0.0, 0.8333, 0.4192], ["Ga", 1.0, 0.3333, 0.4192], ["N", 0.0, 0.5, 0.406], ["N", 0.1667, 0.8333, 0.406], ["N", 0.0, 0.0, 0.406], ["N", 0.1667, 0.3333, 0.406], ["N", 0.3333, 0.6667, 0.406], ["N", 0.3333, 0.1667, 0.406], ["N", 0.5, 0.5, 0.406], ["N", 0.6667, 0.8333, 0.406], ["N", 0.5, 0.0, 0.406], ["N", 0.6667, 0.3333, 0.406], ["N", 0.8333, 0.6667, 0.406], ["N", 0.8333, 0.1667, 0.406], ["Ga", 0.0, 0.5, 0.3655], ["Ga", 0.1667, 0.8333, 0.3655], ["Ga", 0.0, 0.0, 0.3655], ["Ga", 0.1667, 0.3333, 0.3655], ["Ga", 0.3333, 0.6667, 0.3655], ["Ga", 0.3333, 0.1667, 0.3655], ["Ga", 0.5, 0.5, 0.3655], ["Ga", 0.6667, 0.8333, 0.3655], ["Ga", 0.5, 0.0, 0.3655], ["Ga", 0.6667, 0.3333, 0.3655], ["Ga", 0.8333, 0.6667, 0.3655], ["Ga", 0.8333, 0.1667, 0.3655], ["N", 0.1667, 0.6667, 0.3522], ["N", 0.3333, 1.0, 0.3522], ["N", 0.1667, 0.1667, 0.3522], ["N", 0.3333, 0.5, 0.3522], ["N", 0.5, 0.8333, 0.3522], ["N", 0.5, 0.3333, 0.3522], ["N", 0.6667, 0.6667, 0.3522], ["N", 0.8333, 1.0, 0.3522], ["N", 0.6667, 0.1667, 0.3522], ["N", 0.8333, 0.5, 0.3522], ["N", 0.0, 0.8333, 0.3522], ["N", 1.0, 0.3333, 0.3522], ["H", 0.3333, 1.0, 0.3311], ["H", 0.1667, 0.1667, 0.3311], ["H", 0.3333, 0.5, 0.3311], ["H", 0.5, 0.8333, 0.3311], ["H", 0.6667, 0.6667, 0.3311], ["H", 0.6667, 0.1667, 0.3311], ["H", 0.8333, 0.5, 0.3311], ["H", 0.0, 0.8333, 0.3311], ["H", 1.0, 0.3333, 0.3311], ["Ga", 0.998, 0.5005, 0.0013], ["Ga", 0.1737, 0.8374, 0.9994], ["Ga", 0.0047, 0.0023, 0.0018], ["Ga", 0.1672, 0.3349, 0.0016], ["Ga", 0.3384, 0.6683, 0.9977], ["Ga", 0.3391, 0.1725, 0.0012], ["Ga", 0.5032, 0.5036, 0.9967], ["Ga", 0.6695, 0.8314, 0.9991], ["Ga", 0.504, 0.9994, 0.9998], ["Ga", 0.667, 0.3335, 0.0021], ["Ga", 0.8362, 0.67, 0.0012], ["Ga", 0.8327, 0.1643, 0.0008], ["N", 0.1694, 0.6677, 0.0121], ["N", 0.3395, 0.0034, 0.0134], ["N", 0.1705, 0.1708, 0.0143], ["N", 0.3364, 0.502, 0.0122], ["N", 0.5025, 0.8318, 0.013], ["N", 0.5033, 0.3399, 0.0136], ["N", 0.6676, 0.6665, 0.0131], ["N", 0.8354, 0.9985, 0.0136], ["N", 0.6679, 0.1659, 0.0134], ["N", 0.835, 0.5019, 0.0141], ["N", 0.0065, 0.8358, 0.0132], ["N", 0.9978, 0.3335, 0.0137], ["Ga", 0.1679, 0.6673, 0.0531], ["Ga", 0.3345, 0.0005, 0.0536], ["Ga", 0.1675, 0.1675, 0.0543], ["Ga", 0.3349, 0.5011, 0.053], ["Ga", 0.5002, 0.8327, 0.0532], ["Ga", 0.5001, 0.3351, 0.0537], ["Ga", 0.6659, 0.6663, 0.0533], ["Ga", 0.833, 0.9991, 0.0538], ["Ga", 0.6664, 0.166, 0.0539], ["Ga", 0.8337, 0.5004, 0.0542], ["Ga", 0.0012, 0.8336, 0.0537], ["Ga", 0.9994, 0.3331, 0.0541], ["N", 0.0, 0.5, 0.067], ["N", 0.1667, 0.8333, 0.067], ["N", 0.0, 0.0, 0.067], ["N", 0.1667, 0.3333, 0.067], ["N", 0.3333, 0.6667, 0.067], ["N", 0.3333, 0.1667, 0.067], ["N", 0.5, 0.5, 0.067], ["N", 0.6667, 0.8333, 0.067], ["N", 0.5, 0.0, 0.067], ["N", 0.6667, 0.3333, 0.067], ["N", 0.8333, 0.6667, 0.067], ["N", 0.8333, 0.1667, 0.067], ["Ga", 0.0, 0.5, 0.1074], ["Ga", 0.1667, 0.8333, 0.1074], ["Ga", 0.0, 0.0, 0.1074], ["Ga", 0.1667, 0.3333, 0.1074], ["Ga", 0.3333, 0.6667, 0.1074], ["Ga", 0.3333, 0.1667, 0.1074], ["Ga", 0.5, 0.5, 0.1074], ["Ga", 0.6667, 0.8333, 0.1074], ["Ga", 0.5, 0.0, 0.1074], ["Ga", 0.6667, 0.3333, 0.1074], ["Ga", 0.8333, 0.6667, 0.1074], ["Ga", 0.8333, 0.1667, 0.1074], ["N", 0.1667, 0.6667, 0.1207], ["N", 0.3333, 1.0, 0.1207], ["N", 0.1667, 0.1667, 0.1207], ["N", 0.3333, 0.5, 0.1207], ["N", 0.5, 0.8333, 0.1207], ["N", 0.5, 0.3333, 0.1207], ["N", 0.6667, 0.6667, 0.1207], ["N", 0.8333, 1.0, 0.1207], ["N", 0.6667, 0.1667, 0.1207], ["N", 0.8333, 0.5, 0.1207], ["N", 0.0, 0.8333, 0.1207], ["N", 1.0, 0.3333, 0.1207], ["Ga", 0.1667, 0.6667, 0.1612], ["Ga", 0.3333, 1.0, 0.1612], ["Ga", 0.1667, 0.1667, 0.1612], ["Ga", 0.3333, 0.5, 0.1612], ["Ga", 0.5, 0.8333, 0.1612], ["Ga", 0.5, 0.3333, 0.1612], ["Ga", 0.6667, 0.6667, 0.1612], ["Ga", 0.8333, 1.0, 0.1612], ["Ga", 0.6667, 0.1667, 0.1612], ["Ga", 0.8333, 0.5, 0.1612], ["Ga", 0.0, 0.8333, 0.1612], ["Ga", 1.0, 0.3333, 0.1612], ["N", 0.0, 0.5, 0.1744], ["N", 0.1667, 0.8333, 0.1744], ["N", 0.0, 0.0, 0.1744], ["N", 0.1667, 0.3333, 0.1744], ["N", 0.3333, 0.6667, 0.1744], ["N", 0.3333, 0.1667, 0.1744], ["N", 0.5, 0.5, 0.1744], ["N", 0.6667, 0.8333, 0.1744], ["N", 0.5, 0.0, 0.1744], ["N", 0.6667, 0.3333, 0.1744], ["N", 0.8333, 0.6667, 0.1744], ["N", 0.8333, 0.1667, 0.1744], ["Ga", 0.0, 0.5, 0.2149], ["Ga", 0.1667, 0.8333, 0.2149], ["Ga", 0.0, 0.0, 0.2149], ["Ga", 0.1667, 0.3333, 0.2149], ["Ga", 0.3333, 0.6667, 0.2149], ["Ga", 0.3333, 0.1667, 0.2149], ["Ga", 0.5, 0.5, 0.2149], ["Ga", 0.6667, 0.8333, 0.2149], ["Ga", 0.5, 0.0, 0.2149], ["Ga", 0.6667, 0.3333, 0.2149], ["Ga", 0.8333, 0.6667, 0.2149], ["Ga", 0.8333, 0.1667, 0.2149], ["N", 0.1667, 0.6667, 0.2281], ["N", 0.3333, 1.0, 0.2281], ["N", 0.1667, 0.1667, 0.2281], ["N", 0.3333, 0.5, 0.2281], ["N", 0.5, 0.8333, 0.2281], ["N", 0.5, 0.3333, 0.2281], ["N", 0.6667, 0.6667, 0.2281], ["N", 0.8333, 1.0, 0.2281], ["N", 0.6667, 0.1667, 0.2281], ["N", 0.8333, 0.5, 0.2281], ["N", 0.0, 0.8333, 0.2281], ["N", 1.0, 0.3333, 0.2281], ["H", 0.3333, 1.0, 0.2492], ["H", 0.1667, 0.1667, 0.2492], ["H", 0.3333, 0.5, 0.2492], ["H", 0.5, 0.8333, 0.2492], ["H", 0.6667, 0.6667, 0.2492], ["H", 0.6667, 0.1667, 0.2492], ["H", 0.8333, 0.5, 0.2492], ["H", 0.0, 0.8333, 0.2492], ["H", 1.0, 0.3333, 0.2492], ["Ga", 0.4367, 0.1099, 0.8363], ["N", 0.7111, 0.5023, 0.919], ["O", 0.1332, 0.3377, 0.9635], ["O", 0.8703, 0.8513, 0.6717], ["Ga", 0.7984, 0.3276, 0.6284], ["Ga", 0.6738, 0.8795, 0.7256], ["N", 0.2044, 0.4988, 0.8469], ["O", 0.3117, 0.0838, 0.8646], ["Ga", 0.8183, 0.3431, 0.748], ["N", 0.514, 0.5099, 0.9564], ["Ga", 0.6334, 0.6926, 0.8783], ["O", 0.4537, 0.2307, 0.9129], ["Ga", 0.4506, 0.3545, 0.8866], ["O", 0.0798, 0.8675, 0.7436], ["O", 0.9222, 0.1559, 0.6734], ["O", 0.689, 0.9925, 0.9067], ["Ga", 0.3426, 0.0397, 0.8996], ["O", 0.6379, 0.0194, 0.6667], ["O", 0.3941, 0.291, 0.6602], ["O", 0.985, 0.1423, 0.9125], ["Ga", 0.2158, 0.1722, 0.64], ["Ga", 0.5251, 0.9154, 0.8833], ["Ga", 0.322, 0.2436, 0.6975], ["Ga", 0.154, 0.1115, 0.867], ["Ga", 0.9328, 0.9073, 0.755], ["O", 0.8793, 0.9741, 0.7227], ["O", 0.6978, 0.5174, 0.6698], ["N", 0.4643, 0.5432, 0.8957], ["O", 0.2135, 0.4869, 0.9152], ["O", 0.4423, 0.7882, 0.7108], ["O", 0.753, 0.7904, 0.9087], ["O", 0.5173, 0.9757, 0.9616], ["O", 0.9095, 0.4667, 0.8779], ["N", 0.3743, 0.9106, 0.7569], ["O", 0.6462, 0.3459, 0.6176], ["Ga", 0.9769, 0.1835, 0.6349], ["O", 0.3069, 0.1339, 0.7682], ["O", 0.805, 0.0531, 0.8246], ["Ga", 0.8176, 0.195, 0.8014], ["N", 0.3218, 0.6599, 0.9574], ["Ga", 0.7215, 0.569, 0.77], ["N", 0.8788, 0.5277, 0.7627], ["O", 0.319, 0.6501, 0.6183], ["N", 0.0133, 0.0505, 0.7811], ["O", 0.1521, 0.1202, 0.6776], ["O", 0.8998, 0.2454, 0.766], ["Ga", 0.2664, 0.4587, 0.881], ["O", 0.0235, 0.6042, 0.6667], ["N", 0.5591, 0.7936, 0.8582], ["Ga", 0.9955, 0.6587, 0.632], ["Ga", 0.7765, 0.1792, 0.6887], ["Ga", 0.0171, 0.488, 0.8484], ["O", 0.0374, 0.03, 0.9638], ["O", 0.6249, 0.7183, 0.7038], ["O", 0.6721, 0.3423, 0.9642], ["O", 0.2844, 0.9732, 0.8132], ["O", 0.7219, 0.5663, 0.8089], ["Ga", 0.1831, 0.0635, 0.7988], ["O", 0.2576, 0.2876, 0.8827], ["O", 0.4247, 0.795, 0.8124], ["Ga", 0.2101, 0.6879, 0.6803], ["N", 0.3172, 0.8791, 0.6705], ["Ga", 0.4949, 0.2564, 0.7727], ["O", 0.646, 0.9076, 0.7609], ["N", 0.1556, 0.1679, 0.8287], ["O", 0.48, 0.4993, 0.6217], ["Ga", 0.8603, 0.8509, 0.633], ["O", 0.9617, 0.4858, 0.6162], ["Ga", 0.4034, 0.5607, 0.9331], ["Ga", 0.3476, 0.8383, 0.943], ["Ga", 0.3418, 0.4117, 0.7488], ["O", 0.6224, 0.0829, 0.7988], ["O", 0.5278, 0.4339, 0.7644], ["Ga", 0.3235, 0.9434, 0.635], ["O", 0.6274, 0.2248, 0.756], ["O", 0.6914, 0.8566, 0.6194], ["O", 0.1535, 0.6679, 0.7189], ["Ga", 0.5279, 0.3452, 0.9431], ["Ga", 0.5772, 0.0273, 0.7589], ["N", 0.8496, 0.6862, 0.6205], ["Ga", 0.8752, 0.6935, 0.8314], ["Ga", 0.8486, 0.4802, 0.6855], ["N", 0.1724, 0.3188, 0.6248], ["O", 0.8662, 0.624, 0.7092], ["O", 0.4179, 0.4274, 0.711], ["O", 0.2099, 0.8722, 0.9612], ["Ga", 0.9963, 0.5462, 0.7933], ["O", 0.3075, 0.0985, 0.6188], ["O", 0.936, 0.376, 0.815], ["Ga", 0.3103, 0.506, 0.6372], ["Ga", 0.1412, 0.5008, 0.9475], ["Ga", 0.8565, 0.9803, 0.8971], ["O", 0.4283, 0.497, 0.8272], ["O", 0.8292, 0.1344, 0.9625], ["Ga", 0.0021, 0.1663, 0.9481], ["Ga", 0.276, 0.999, 0.7406], ["Ga", 0.5616, 0.4162, 0.6433], ["O", 0.3681, 0.1211, 0.7132], ["O", 0.4915, 0.9857, 0.6161], ["Ga", 0.9532, 0.0203, 0.8229], ["N", 0.582, 0.3653, 0.8617], ["O", 0.1621, 0.8066, 0.6171], ["Ga", 0.9693, 0.0296, 0.689], ["Ga", 0.7516, 0.4817, 0.8811], ["O", 0.8406, 0.6637, 0.9633], ["O", 0.676, 0.8259, 0.9606], ["O", 0.4931, 0.2596, 0.8112], ["Ga", 0.1913, 0.0273, 0.9476], ["O", 0.3562, 0.5834, 0.7415], ["Ga", 0.4248, 0.6005, 0.704], ["N", 0.382, 0.8973, 0.9065], ["O", 0.3002, 0.5708, 0.6738], ["Ga", 0.8267, 0.4985, 0.9464], ["O", 0.9832, 0.4966, 0.9611], ["O", 0.7707, 0.3142, 0.6651], ["O", 0.1718, 0.6663, 0.7791], ["O", 0.8568, 0.3497, 0.7116], ["O", 0.7693, 0.6525, 0.8634], ["N", 0.8136, 0.1709, 0.6178], ["O", 0.2181, 0.3688, 0.7826], ["Ga", 0.6012, 0.946, 0.8263], ["Ga", 0.3994, 0.6522, 0.8365], ["O", 0.781, 0.7356, 0.7547], ["Ga", 0.6538, 0.9967, 0.6304], ["O", 0.9579, 0.9974, 0.8658], ["Ga", 0.0642, 0.2207, 0.7628], ["Ga", 0.5641, 0.4369, 0.8282], ["O", 0.5361, 0.0312, 0.8526], ["Ga", 0.4838, 0.9449, 0.6899], ["Ga", 0.0039, 0.6757, 0.736], ["Ga", 0.7049, 0.6635, 0.9386], ["Ga", 0.311, 0.7235, 0.7422], ["Ga", 0.3032, 0.84, 0.7935], ["Ga", 0.674, 0.9813, 0.9449], ["O", 0.1787, 0.2598, 0.7329], ["O", 0.0039, 0.6293, 0.8277], ["O", 0.3474, 0.1841, 0.9633], ["N", 0.0062, 0.0327, 0.6226], ["O", 0.6465, 0.0496, 0.7162], ["O", 0.9707, 0.8646, 0.8177], ["Ga", 0.7573, 0.6817, 0.6902], ["O", 0.1698, 0.0074, 0.9112], ["Ga", 0.2328, 0.362, 0.8205]]}, "definitions": "The barrier for holes is the channel's valence edge less the insulator's, and that for electrons is the insulator's conduction edge less the channel's. By our own rule, the glass's valence edge passes over one filled level for every 20 anions, which in oxides usually puts it 0.2 to 0.7 eV under the highest, and with nitrogen can put it further. Its conduction edge passes over up to as many empty levels that are spread over fewer than ten atoms.", "run_times": ["r²SCAN and HSE06 on the channel's crystal (4 atoms): 11 s on 16 vCPUs (Intel Xeon).", "melt, quench and vibrations of the glass with PET-MAD, 6 runs (130 atoms): 6,587 to 6,992 s each on 4 vCPUs (AMD EPYC).", "r²SCAN relaxation of the glass in the DFT code, 6 runs (130 atoms): 190 to 612 s each on 16 vCPUs (AMD EPYC, Intel Xeon).", "levels of the glass in the DFT code, once with HSE06 and twice with dielectric-dependent PBE0, 6 runs (130 atoms): 542 to 1,882 s each on 16 vCPUs (AMD EPYC, Intel Xeon).", "melt and quench of the insulator on the channel with PET-MAD, 10 runs (311 atoms): 1,259 to 1,841 s each on 16 vCPUs (AMD EPYC).", "r²SCAN relaxation of the stack in the DFT code, 10 runs (401 atoms): 357 to 1,162 s each on 16 vCPUs (Intel Xeon)."]}